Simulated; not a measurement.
{"formula": "V4SiTe8", "space_group": "F-43m", "property": "magnetic ground state among collinear orders", "method": {"name": "r²SCAN+rVV10", "program": "dft", "known_error": "On metals of V to Ni other than oxides and halides in our tests, it told rightly whether a magnet has a net moment or is an antiferromagnet in 82 of 96, made strong magnets' net moments 14% too large on average, and gave moments to 13 of 22 that have no magnetic order. Its competing phases and elements may have used one too. Put on one zero, their energies agreed within 0.13 meV per atom in nine of ten, but about one magnetic run in fifty ended in another state."}, "notes": ["The moments are spins alone, and a site's is that within a sphere whose radius is about 0.4 of its atom's shortest bond.", "A label such as Te1 counts that element's sites, in the structure's order.", "The values with spin–orbit coupling rest on a further run, with no atom moved and the spins started along c. All the others leave it out.", "The polarisation is averaged over about 0.1 eV.", "Moments that are too large can reverse the polarisation's sign, as they do in iron.", "In our tests, without rVV10, r²SCAN made most magnetic metals' net moments too large, a few by over half. A weak moment can be several times too large, and even a large one may not be real."], "caution": "Some of these results are doubtful; see the notes after them.", "structure": {"cell": {"a": 11.057}, "sites": [["V", "16e", 0.3916, 0.3916, 0.3916], ["Si", "4a", 0, 0, 0], ["Te", "16e", 0.1356, 0.1356, 0.1356], ["Te", "16e", 0.6307, 0.6307, 0.6307]], "relaxed_in": "r²SCAN+rVV10", "starting_structure": "a calculated one, made by putting other elements into a structure from the Materials Project or the Crystallography Open Database and relaxing it with the learned potential PET-OMat"}, "values": {"magnetic_order": "ferromagnetic", "kind_of_order_is_decided_in_this_method": true, "net_moment_μB_per_formula_unit": 7.74, "magnetisation_T": 0.27, "site_moments_μB": {"V": 2.01, "Si": 0.05, "Te1": -0.1, "Te2": -0.16}, "with_spin_orbit": {"sizes_of_spin_moments_μB": {"V": 2.0, "Te": 0.12}, "net_spin_moment_μB_per_formula_unit": 7.67}, "without_it_on_the_same_k_points": {"sizes_of_spin_moments_μB": {"V": 1.98, "Te": 0.13}, "net_spin_moment_μB_per_formula_unit": 7.55}, "list_of_orders": [{"order": "parallel spins", "energy_meV_per_magnetic_atom": 0}, {"order": "spins opposed in none of the V–V pairs at 3.39 Å, half at 4.43 Å and half at 6.79 Å", "energy_meV_per_magnetic_atom": 15.5}, {"order": "spins opposed in none of the V–V pairs at 3.39 Å, 2/3 at 4.43 Å and 2/3 at 6.79 Å", "energy_meV_per_magnetic_atom": 30}, {"order": "spins opposed in 2/3 of the V–V pairs at 3.39 Å, none at 4.43 Å and 2/3 at 6.79 Å", "energy_meV_per_magnetic_atom": 53}]}, "ground_state": {"method": "r²SCAN+rVV10", "program": "dft", "energy_above_hull_meV_per_atom": 71}, "notes_on_the_results": {"notes": ["By their coarse meshes of k-points, the list's energies can be several meV off.", "This is the lowest state found from 15 collinear starts. The list's distances and energies, per V, are from rougher runs with fewer k-points, on the structure relaxed from parallel spins. With the two compared states relaxed and with the full k-points, the best other state lies 6.2 meV per V higher. The list leaves out further states, from +70 up.", "It isn't a half-metal: the majority spin has a gap of 0.47 eV, but the Fermi level lies 0.10 eV above it."]}}